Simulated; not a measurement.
{"formula": "Ge3Si13", "space_group": "P1", "property": "point defect", "of": {"defect": "Sn on Ge's site", "site": ["Ge", "1a", 0.5001, 0.8155, 0.062]}, "method": {"name": "r²SCAN supercell at one k-point, searched from several starting structures in PBEsol, corrected for its size, and set against HSE06's band edges", "program": "VASP 6.6.1, with our DFT code for the band edges and the permittivity, and pydefect 0.10.1 for the correction"}, "notes": ["An electron that might trap itself beside it wasn't sought. Only the nearest neighbours are listed, so longer bonds may be left out."], "structure": {"cell": {"a": 6.714, "b": 10.254, "c": 10.255, "alpha": 81.78, "beta": 70.9, "gamma": 83.74}, "sites": [["Ge", "1a", 0, 0, 0], ["Ge", "1a", 0.0008, 0.3736, 0.8759], ["Ge", "1a", 0.3724, 0.6059, 0.046], ["Ge", "1a", 0.5001, 0.8155, 0.062], ["Ge", "1a", 0.8728, 0.6735, 0.3581], ["Ge", "1a", 0.8739, 0.5506, 0.7305], ["Si", "1a", 0.0004, 0.2499, 0.2506], ["Si", "1a", -0.0003, 0.8787, 0.3754], ["Si", "1a", 0.0002, 0.755, 0.7478], ["Si", "1a", 0.0025, 0.498, 0.4966], ["Si", "1a", 0.3723, 0.8614, 0.2995], ["Si", "1a", 0.3725, 0.7369, 0.6708], ["Si", "1a", 0.3736, 0.1109, 0.5464], ["Si", "1a", 0.3746, 0.2329, 0.1717], ["Si", "1a", 0.3747, 0.4839, 0.4215], ["Si", "1a", 0.378, 0.9884, 0.9176], ["Si", "1a", 0.3794, 0.3597, 0.7941], ["Si", "1a", 0.4931, 0.6882, 0.4384], ["Si", "1a", 0.4962, 0.5636, 0.8082], ["Si", "1a", 0.499, 0.0631, 0.3134], ["Si", "1a", 0.5004, 0.1896, 0.9363], ["Si", "1a", 0.5008, 0.3127, 0.5613], ["Si", "1a", 0.5001, 0.4338, 0.1894], ["Si", "1a", 0.5002, 0.9393, 0.6854], ["Si", "1a", 0.8718, 0.1713, 0.857], ["Si", "1a", 0.8725, 0.0487, 0.2369], ["Si", "1a", 0.8722, 0.4203, 0.1126], ["Si", "1a", 0.8748, 0.2968, 0.4835], ["Si", "1a", 0.8739, 0.9249, 0.6084], ["Si", "1a", 0.8776, 0.7947, 0.982], ["Si", "1a", 0.9948, 0.6234, 0.1228], ["Si", "1a", 0.9994, 0.1264, 0.6239]], "relaxed_in": "r²SCAN", "starting_structure": "a calculated one from the Open Quantum Materials Database"}, "values": {"host_band_gap_eV": 1.1, "stable_charges": [0], "transition_levels": [], "formation_energy_with_fermi_level_at_valence_band_top_eV": {"0": 0.51}, "formation_energy_with_fermi_level_in_mid_gap_eV": 0.51, "growth_for_these_energies": {"favours_the_defect": "most", "chemical_potentials_from_elements_at_0_K_eV": {"Sn": 0.0, "Ge": 0.0}, "in_equilibrium_with": ["elemental Ge", "elemental Sn"]}}, "ground_state": {"method": "r²SCAN", "program": "our DFT code", "energy_above_hull_meV_per_atom": 5, "magnetic_order": "none"}, "notes_on_the_results": {"notes": ["Charges from +2 to −2 were calculated, in a supercell of 64 atoms whose images lie 10.3 Å apart. There, at one mean-value k-point, away from Γ, VASP relaxed 17 defect structures with PBEsol, and then, with r²SCAN, the best at each charge that the defect held. A relaxation stops, often at its first step in the second functional, once it is predicted to gain under 4 meV more in the first or 8 meV in the second, and that gain is counted. One that runs out of steps may have up to 50 meV left. The size correction (after Kumagai and Oba) uses a static permittivity of 12.2. Of three sites it is on the one that is lowest at a charge of 0, by 0.03 and 0.06 eV in PBEsol. Its other charges were started only there, and on another site its levels may differ. Of the six sites that Ge has, only three were calculated.", "Aligned by the mean electrostatic potential, HSE06's valence-band top lies 0.24 eV below r²SCAN's, and its conduction-band bottom 0.10 eV above r²SCAN's, whose gap is 0.76 eV with the supercell's settings. Unless it is said below, a deep level stays put while those edges move, so its depth changes by that edge's shift.", "The defect is neutral at every Fermi level, with no level in the gap.", "At a charge of 0, it has 3 Si at 2.54 Å and 1 Ge at 2.57 Å, where Ge had 3 Si at 2.40 Å and 1 Ge at 2.45 Å.", "These energies put the crystal 5 meV per atom above its competing phases of other formulas, which is within the functional's error, so it is taken as level with them, which narrows the chemical potentials' range or fixes them.", "The remaining notes are on the crystal's structure and ground state.", "At its size, the gap in r²SCAN is typically 20 to 40% too narrow, by our tests, and can be under half the real one."], "on_the_method": {"known_error": "This sort of defect wasn't checked systematically, but donors' levels deeper than 0.1 eV were 0.4 eV from measured ones on average, and anion vacancies' 0.6 eV; formation energies were 0.5 eV off for Schottky and Frenkel pairs, nearly all in halides, and a like calculation of neutral oxygen vacancies was 0.8 eV off."}}, "run_times": {"this_property": ["Our DFT code, r²SCAN single point (32 atoms, 18 k-points): 2.0 min on 4 vCPUs (AMD EPYC 7R43).", "Our DFT code, HSE06 single point with band energies (32 atoms, 18 k-points, bands at 7 k-points): 9.7 min on 32 vCPUs (AMD EPYC).", "Our DFT code, r²SCAN single point with band energies (32 atoms, 40 k-points, bands at 4 k-points): 44 s on 4 vCPUs (AMD EPYC 9R45).", "Our DFT code, r²SCAN DFPT Γ-point phonons, permittivity and Born charges with their ground state (32 atoms, 40 k-points, 105-point k-mesh for the density and further k-points of its own for the field's response): 8.2 min on 16 vCPUs (AMD EPYC).", "pydefect, finite-size charge corrections, 12 runs: 2 s each on 4 vCPUs, summing to 24 s.", "Its runs, timed or not, include those on the perfect crystal, and any on an element, but not those behind its hull of competing phases."]}}